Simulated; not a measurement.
{"formula": "TlTaS3", "space_group": "Pnma", "property": "relaxed structure and ground state", "method": {"name": "BLYP", "program": "dft", "in_general": "The crystal is relaxed with density functional theory in a plane-wave PAW code, using BLYP, a GGA functional, with spin. DFT starts from a learned potential's guess (PET-MAD or PET-OMat) where that lies near the starting structure, and from the starting structure too where the guess goes far. A few collinear magnetic orders are tried wherever a moment survives, and the relaxation keeps the starting symmetry unless such an order lowers it. All this is at 0 K, for perfectly ordered crystals, without zero-point energy, spin–orbit coupling, a Hubbard U or long-range dispersion forces.", "caveats": ["Spin–orbit coupling, which is left out, may narrow or close this gap. In our tests on 202 insulators with thallium, pooled over methods from PBE and r²SCAN to hybrids and G₀W₀, it took 0.15 eV off the gap in the median, and up to 1.0."]}, "values": {"volume_Å3_per_atom": 27.28, "density_g_per_cm3": 5.86, "formation_energy_eV_per_atom": -0.884, "band_gap_eV": 0.9, "least_direct_gap_eV": 0.97, "magnetic_order": "none"}, "structure": {"cell": {"a": 9.843, "b": 3.605, "c": 15.376}, "sites": [["Tl", "4c", -0.0016, 0.25, 0.1734], ["Ta", "4c", 0.3442, 0.25, 0.9293], ["S", "4c", 0.2603, 0.25, 0.7917], ["S", "4c", 0.2975, 0.25, 0.4946], ["S", "4c", 0.4807, 0.25, 0.0931]], "relaxed_in": "BLYP", "starting_structure": "a measured one from the Crystallography Open Database", "before_relaxation": {"space_group": "Pnma", "cell": {"a": 9.228, "b": 3.503, "c": 14.209}, "sites": [["Tl", "4c", 0.0272, 0.25, 0.1708], ["Ta", "4c", 0.3393, 0.25, 0.9306], ["S", "4c", 0.2454, 0.25, 0.7854], ["S", "4c", 0.3105, 0.25, 0.5015], ["S", "4c", 0.4758, 0.25, 0.1]]}}, "measured": ["Measured at an unlisted temperature: a = 9.228 Å, b = 3.503 Å and c = 14.209 Å (Teske et al., Zeitschrift für anorganische und allgemeine Chemie 628, 1511, 2002; COD 1535386). The relaxed volume is 18.8% larger. In the measured cell, the relaxed fractional coordinates put every atom within 0.27 Å of its measured place. One Ta atom's 6 nearest S in the measured crystal lie at a mean of 2.47 Å, and in the relaxed one the same atoms lie at a mean of 2.52 Å. Either the calculation or the measurement may be at fault, since published coordinates are often much less sure than the cell."], "notes_on_the_results": {"notes": ["Relaxed TlTaS₃: space group Pnma, 20 atoms in the primitive cell, 27.28 Å³ per atom, 5.86 g/cm³", "Neighbours: Tl has 6 S at 3.17 to 3.59 Å and 2 Tl at 3.61 Å [2 more S at 3.85 Å]. Ta has 6 S (5 at 2.27 to 2.52 and 1 at 2.85 Å) [TaS₆ octahedron, uneven bonds, angles 78 to 100°]. S1 has 1 Ta at 2.27 Å and 4 Tl (2 at 3.17 and 2 at 3.49 Å). S2 has 2 Ta at 2.49 Å (93° apart) and 1 Tl at 3.25 Å. S3 has 3 Ta (2 at 2.52 and 1 at 2.85 Å, the nearest two 91° apart) and 1 Tl at 3.59 Å. The shortest Ta–Ta distance is 3.61 Å.", "Formation energy: −0.884 eV per atom, from hcp Tl (space group P6_3/mmc), bcc Ta (space group Im-3m) and orthorhombic S₈ (space group Fddd).", "Magnetism: no moments survive from a start with parallel spins.", "Band gap (BLYP): 0.90 eV, indirect, from a point near k = (0.06, 0.15, 0.06) to a point near k = (0.23, 0, 0.01). At their nearest, the two edges' k-points lie 0.29 Å⁻¹ apart. The least direct gap is 0.97 eV, at a point near k = (0.17, 0, 0.02). Spin–orbit coupling, which is left out, may narrow or close this gap. In our tests on 202 insulators with thallium, pooled over methods from PBE and r²SCAN to hybrids and G₀W₀, it took 0.15 eV off the gap in the median, and up to 1.0. Here k is in the reciprocal axes of the conventional cell."]}, "run_times": {"this_calculation": ["BLYP single point, 2 runs (20 atoms): 10 s (20 k-points, spin-polarised) and 19 s (80 k-points) on 4 vCPUs (AMD EPYC).", "BLYP relaxation, 3 runs (20 atoms): from 6 s (72 k-points, 2 steps) to 31 s (42 k-points, 13 steps) on 16 vCPUs (AMD EPYC), summing to 47 s.", "BLYP single point with band energies, 2 runs (20 atoms, 40 k-points): 10 s (bands at 84 k-points) and 10 s (bands at 37 k-points) on 16 vCPUs (AMD EPYC).", "BLYP single point with band energies (20 atoms, 40 k-points, bands at 17 k-points): 18 s on 4 vCPUs (AMD EPYC).", "Together these used 21 vCPU-minutes."]}}